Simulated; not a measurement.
{"formula": "Yb2GeSe4", "space_group": "P2_1/m", "property": "magnetic ground state among collinear orders", "method": {"name": "r²SCAN+rVV10", "program": "dft", "known_error": "On compounds of Ce, Yb and the actinides in our tests, it told rightly whether a magnet has a net moment or is an antiferromagnet in 29 of 41, and gave moments to 30 of 43 that have no magnetic order."}, "notes": ["The moments are spins alone, and a site's is that within a sphere whose radius is about 0.4 of its atom's shortest bond.", "A label such as Yb1 counts that element's sites, in the structure's order.", "The values leave out spin–orbit coupling.", "A real form can lie above another if it is made at high pressure or temperature. DFT can also misrank two forms, as r²SCAN puts rutile above anatase, and hcp Co above bcc.", "r²SCAN binds trivalent Yb too weakly, by about 0.6 eV for each Yb atom beyond its usual error, and divalent YbCl₂ by 0.4, in our tests against measurement."], "caution": "Some of these results are doubtful; see the notes after them.", "structure": {"cell": {"a": 6.727, "b": 6.869, "c": 7.846, "beta": 106.76}, "sites": [["Yb", "2e", 0.2403, 0.25, 0.0635], ["Yb", "2e", 0.2203, 0.25, 0.5512], ["Ge", "2e", 0.7483, 0.25, 0.1854], ["Se", "2e", 0.5725, 0.25, 0.4076], ["Se", "2e", 0.5642, 0.25, 0.8768], ["Se", "4f", -0.0028, 0.5062, 0.246]], "relaxed_in": "r²SCAN+rVV10", "starting_structure": "a calculated one from the Materials Project"}, "values": {"magnetic_order": "ferromagnetic", "kind_of_order_is_decided_in_this_method": false, "net_moment_μB_per_formula_unit": 0.06, "magnetisation_T": 0.004, "site_moments_μB": {"Yb1": 0.09}, "spin_polarisation_at_fermi_level_percent": -33, "list_of_orders": [{"order": "parallel spins", "energy_meV_per_magnetic_atom": 0}, {"order": "no moments", "energy_meV_per_magnetic_atom": 0.6}]}, "ground_state": {"method": "r²SCAN+rVV10", "program": "dft", "energy_above_hull_meV_per_atom": 135}, "notes_on_the_results": {"notes": ["By their coarse meshes of k-points, the list's energies can be several meV off.", "The polarisation is averaged over about 0.1 eV, and is negative since it favours the minority spin.", "Another structure of this formula, one built by analogy with a form of Sr₂GeSe₄, in space group Ama2, lies 45 meV per atom below the crystal.", "The magnetic order is undecided, since no order with opposed spins was tried. The values are for parallel spins. DFT often gives a metal weak moments that the real one lacks, so this one's may not be real.", "This is the lowest state found from two collinear starts. The list's distances and energies, per magnetic atom, are from rougher runs with fewer k-points, on the structure relaxed from parallel spins. With the full k-points, and relaxed only where that promised a gain, the best other state lies 0.3 meV per magnetic atom higher. The atoms that count as magnetic here are half of the Yb.", "r²SCAN puts ytterbium's filled 4f states too high, which often closes a gap, and then makes its magnetic order and spin polarisation unreliable. In that functional the crystal's electrons nearly fill whole bands, so the real one may well be a semiconductor.", "Its moment on Yb probably comes from its 4f states lying too high, since divalent Yb has none."]}}